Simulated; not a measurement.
{"film": "amorphous Ga–Zn oxide (Ga:Zn = 1:5)", "defect": "one H in an oxygen vacancy", "method": "Plane-wave PAW DFT in VASP 6.6.1, with the potentials In_d, Ga_d_GW, Zn, O and H, at 450 eV, in a periodic amorphous cell of about 72 metal atoms, made self-consistent at the one k-point (¼, ¼, ¼). Each run begins with a rough one in PBEsol, which in a charged cell gives a BRMIX warning, as it starts from neutral atoms. Every run is a single point at a structure that r²SCAN relaxed in our DFT code, in a cell that a learned potential had quenched. A defect's structure is a minimum from a search about one site. It needn't be the lowest there, nor its charge the stable one. The cell has one defect for about 100 O, and a uniform background cancels any charge. Its O are matched to the perfect film's by the least movement, which also names any vacant site, and a distance from the defect is from the nearest of that site and its H. r²SCAN and LAK are meta-GGAs, and HSE06 is a screened hybrid. A shift is a core electron's binding energy, as XPS sees it, less its element's mean in the perfect cell. An initial-state shift has no hole, and is that of the depth of r²SCAN's 1s level, for the metals too. A shift with the hole comes from the cost in total energy of taking an electron from one atom's O 1s, In 3d, Ga 2p or Zn 2p shell and out of the cell, while the valence electrons relax, without spin, and the atoms and the other core electrons are held. That cost less the 1s level's depth is set against its mean over eight O, or two atoms of that metal, drawn at random from the perfect cell, and the difference is added to the initial-state shift. A defect's cell is aligned with the perfect one on the levels of the half of the atoms that lie furthest from the defect. The atoms described are any hydroxyl's O, the nearest metal to any H on metal and, where electrons are trapped, the nearby metal or pair of metals whose spheres gain most s electrons in r²SCAN. Beside an H, those must also match the metals that hold the electrons in our DFT code. If that leaves no O or no metal, the most changed one is added, which is that within 4 Å whose 1s level the defect moves most, up or down. In, Ga and Zn count as bonded to O within 2.65, 2.35 and 2.5 Å, and to H within 2.45, 2.2 and 2.25, and H to O within 1.3.", "film's_making": "The film is modelled by 7 cubic, periodic and stoichiometric cells of 150 atoms, with no surface and no hydrogen of their own. A learned potential cooled each from a melt, at 30 K/ps from 1,900 to 700 K, at no pressure. Most compositions were cooled more slowly, but those like this one then tend to crystallise. 1 more of this film's cells was dropped for beginning to crystallise. r²SCAN relaxed the cells to zero pressure, though a cube keeps a shear stress of about 1 GPa, and aged them: it put a vacancy (neutral, and +2) or a proton at each O, or a hydride beside each metal atom, relaxed, undid that and relaxed again, and kept any form that was over 0.04 eV lower with no O–O or metal–metal bond. A wider search can still find lower ones. A sputtered or ALD film isn't made so, and its structure may differ.", "known_errors": "An initial-state shift can have the wrong sign beside a defect: in our first 450 or so defects, r²SCAN's hole added 0.4 to 1.0 eV at a hydroxyl, and took 0.3 to 1.0 eV from a metal with trapped electrons, 0.2 ± 0.1 from a hydride's metal and 0.1 ± 0.2 from an O beside a vacancy. Beside a charged defect that was alone, with no free carriers, the shifts would be roughly 0.2 eV higher for each positive charge and lower for each negative one, which can be 100% of them, and that isn't added. The few drawn atoms leave the zero of the shifts with a hole unsure by about 0.04 eV, or 8% of a shift of 0.5 eV. In five defects' cells, a cutoff of 600 eV or four k-points moved r²SCAN's shifts by at most 0.01 eV, or 2% of their mean size. Between gases, such shifts were within about 5% of those of PySCF with all electrons, though each metal had only two or three gases. No larger cell was tried, and no second code has repeated a film.", "lab_check": "Against hydroxyls' measured O 1s shifts in eight crystalline hydroxides and oxyhydroxides, r²SCAN's were 14% (0.16 eV) off on average, mostly too small, which passes our bar of 25%. LAK's and HSE06's were 12% off. In amorphous InGaZnO₄, ZnGa₂O₄ and ZnAl₂O₄, seven separations of O 1s from a metal's line, less the same in that metal's own oxide, were 92% (0.23 eV) off in r²SCAN, which misses that bar, though the sources themselves scatter by 0.1 to 0.3 eV. The shifts of metal–metal bonds in GaSe and InSe had the right sign and were 33% too small, but are too few for a test. No shift at a vacancy or a hydride was checked.", "series": "XPS shifts: single H atoms in oxygen vacancies in amorphous Ga–Zn oxide (Ga:Zn = 1:5)", "cell": {"name": "cell 1, site 76", "atoms_with_no_defect": "Ga12 Zn60 O78", "side_Å": 12.43, "film's_density_g/cm³": 5.27}, "charge": "+1", "hydrogen_is": "H on metal", "metals_about_the_vacant_site_in_the_perfect_film": "Zn4", "atoms_within_4_Å_of_the_defect_or_described_below,_by_their_numbers_in_this_cell,_xyz_in_Å": "the vacant site: 0.35 -0.03 -0.33; H 149: 0.00 0.00 0.00; Zn 66: -0.78 -0.62 1.29; Zn 45: -0.92 -0.37 -1.35; O 131: 0.43 -1.61 -2.20; Zn 21: 2.14 -1.79 -1.34; Zn 30: -0.01 2.44 -1.46; O 74: -0.27 2.75 0.46; O 144: 2.88 -0.99 0.42; O 116: -1.76 1.43 -1.73; O 87: -0.84 0.85 2.64; O 123: 0.51 -1.87 2.21; Ga 11: 0.33 2.14 2.03; O 101: -2.04 -1.98 -1.27; O 111: -2.50 -1.31 1.64; Zn 16: -2.85 1.72 -0.13; O 146: 1.88 1.24 2.48; O 103: 1.79 2.64 -1.97; Zn 47: 2.13 -2.60 1.37; Zn 61: 0.92 -0.34 3.43; Zn 15: -0.60 -3.27 -1.79; Zn 55: 3.41 0.12 2.00; Zn 32: 0.58 -1.09 -4.06; Zn 56: 4.30 -0.31 -0.64; Zn 20: -2.87 -2.72 0.43", "about_this_form": ["A wider search in r²SCAN has since found a lower form at this site and charge."], "atoms": [{"line": "O 1s of atom 131", "is": "the most changed O within 4 Å", "neighbours_(and_how_many_O_each_metal_has)": "Zn at 1.92 Å (4 O), Zn at 1.93 Å (3 O), Zn at 2.00 Å (4 O), Zn at 2.03 Å (3 O)", "from_the_defect_Å": 2.46, "in_the_perfect_film": "Zn at 1.89 Å (3 O), Zn at 1.94 Å (4 O), Zn at 1.95 Å (5 O), Zn at 2.10 Å (4 O)", "moved_from_there_Å": 0.23, "initial-state_shift_in_r²SCAN_eV": 0.54, "of_which_the_change_from_the_perfect_film_eV": 0.46, "shift_with_the_hole_eV": {"r²SCAN": 0.44, "LAK": 0.4, "HSE06": 0.44}}, {"line": "Zn 2p of atom 66", "is": "the nearest metal to an H on metal", "neighbours": "O at 1.88, 1.99 and 2.03 Å; H at 1.63 Å; nearest metal Zn at 2.65 Å", "from_the_defect_Å": 1.63, "in_the_perfect_film": "O at 1.90, 1.94, 2.01 and 2.04 Å; nearest metal Zn at 2.74 Å", "moved_from_there_Å": 0.16, "initial-state_shift_in_r²SCAN_eV": 0.52, "of_which_the_change_from_the_perfect_film_eV": 0.65, "shift_with_the_hole_eV": {"r²SCAN": 0.15, "LAK": 0.1, "HSE06": 0.09}}], "other_atoms_within_4_Å": {"columns": "the atom (and its neighbours), its distance from the defect in Å, its initial-state shift in r²SCAN, and the change in that from the perfect film, in eV", "rows": ["Zn 45 (3 O and 1 H, was 4 O) 1.66 1.12 0.53", "Zn 21 (4 O, was 5 O) 2.71 0.48 0.10", "Zn 30 (4 O, was 3 O) 2.74 0.33 -0.22", "O 74 (GaZn2) 2.80 -0.22 -0.09", "O 144 (Zn4) 2.81 0.04 0.08", "O 116 (Zn4) 2.86 0.86 0.24", "O 87 (GaZn3) 2.90 -0.27 -0.02", "O 123 (Zn4) 2.94 0.08 0.01", "Ga 11 (4 O) 2.97 -0.32 -0.01", "O 101 (GaZn3) 3.11 0.46 0.01", "O 111 (Zn3) 3.26 -0.78 -0.06", "Zn 16 (3 O) 3.33 1.05 0.02", "O 146 (GaZn3) 3.35 -0.18 -0.02", "O 103 (GaZn2) 3.45 -0.21 -0.18", "Zn 47 (4 O) 3.56 0.24 0.06", "Zn 61 (5 O) 3.57 -0.21 -0.08", "Zn 15 (4 O) 3.69 0.23 0.10", "Zn 55 (4 O) 3.85 -0.17 0.07", "Zn 32 (3 O) 3.89 0.46 0.06", "Zn 56 (4 O) 3.97 0.24 0.10", "Zn 20 (4 O) 3.98 0.10 -0.11"]}, "initial-state_shifts_in_r²SCAN_of_the_cell's_77_O": {"mean_change_from_the_perfect_film_of_the_10_within_4_Å_eV": 0.04, "greatest_eV": {"here": 1.07, "at_the_same_sites_in_the_perfect_film": 1.13}, "number_over_+0.8_eV": {"here": 3, "at_the_same_sites_in_the_perfect_film": 1}}, "rough_addition_to_the_shifts_beside_the_defect_if_it_were_alone,_with_no_background_or_free_carriers,_as_a_point_charge_in_the_film's_calculated_static_permittivity_eV": 0.24, "mean_seconds_for_one_hole_on_16_vCPUs,_with_the_last_two_starting_from_r²SCAN's_orbitals": {"the start in PBEsol": 217, "r²SCAN": 266, "LAK": 328, "HSE06": 2532}, "run_times": ["r²SCAN ground state, with core levels and field gradients, in VASP, 2 runs (150 atoms): 291 to 437 s each on 16 vCPUs (AMD EPYC, Intel Xeon).", "single points with a core hole in r²SCAN, then LAK, then HSE06, in VASP, 2 runs (150 atoms): 3,046 to 3,644 s each on 16 vCPUs (AMD EPYC).", "LAK ground state, with core levels and field gradients, in VASP (150 atoms): 576 s on 16 vCPUs (AMD EPYC).", "HSE06 ground state, with core levels and field gradients, in VASP (150 atoms): 2,596 s on 16 vCPUs (AMD EPYC)."]}